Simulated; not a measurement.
{"formula": "Zn3BeSe4", "space_group": "P-43m", "property": "quasiparticle band gap", "method": {"name": "G₀W₀ from r²SCAN, without phonons or spin–orbit coupling, but for the values that name the coupling", "program": "dft", "known_error": "In our tests on 44 semiconductors without heavy atoms, none an oxide, G₀W₀ from r²SCAN missed the measured band gap by 0.15 eV on average, and was more often too wide."}, "notes": ["For the gap with spin–orbit coupling, each band edge is moved as the coupling moves it in r²SCAN.", "Excitons absorb light below this gap: by some tens of meV in a covalent semiconductor, by up to several tenths of an eV in an oxide, and by 1 to 4 eV where molecular ions or separate groups, such as NO₂⁻ or VO₄³⁻, hold them.", "The DFT code gives the quasiparticle levels, and our own scripts extrapolate them in plane waves and k-points and interpolate them onto a denser mesh of k-points."], "structure": {"cell": {"a": 5.54}, "sites": [["Zn", "3c", 0, 0.5, 0.5], ["Be", "1a", 0, 0, 0], ["Se", "4e", 0.2367, 0.2367, 0.2367]], "relaxed_in": "r²SCAN", "starting_structure": "a calculated one, made by putting other elements into a structure from the Materials Project or the Crystallography Open Database and relaxing it with the learned potential PET-OMat"}, "values": {"band_gap_eV": 3.39, "gap_type": "direct", "valence_top_at": "Γ", "conduction_bottom_at": "Γ", "least_direct_gap_eV": 3.39, "numerical_error_eV": 0.07, "quasiparticle_weight_at_valence_top": 0.79, "quasiparticle_weight_at_conduction_bottom": 0.81, "gap_between_the_same_states_in_r²SCAN_eV": 2.48, "gap_between_the_same_states_with_bare_exchange_eV": 9.2, "band_gap_with_spin_orbit_eV": 3.27, "least_direct_gap_with_spin_orbit_eV": 3.27}, "ground_state": {"method": "r²SCAN", "program": "dft", "energy_above_hull_meV_per_atom": 17, "band_gap_eV": 2.48, "magnetic_order": "none"}, "notes_on_the_results": {"notes": ["On 32 k-points, with the screening and the empty bands cut off at 100 eV, G₀W₀'s gap is an unconverged 3.35 eV. Extrapolating the mesh, from 16 and 32 points, changes that by +0.06 eV. Extrapolating the basis, by runs with harder PAW files and cutoffs of up to 260 eV on a coarser mesh, and by a remainder that is fitted to higher cutoffs in small cells, changes it by −0.01 eV. The numerical error is about ±0.07 eV, mostly from the k-mesh."]}, "run_times": {"this_property": ["G₀W₀@r²SCAN quasiparticle energies with their ground state, 6 runs (8 atoms): from 6 s (4 k-points, 437 bands, 100 eV screening cutoff) to 40 s (4 k-points, 1,683 bands, 260 eV screening cutoff) on 4 vCPUs (AMD EPYC), summing to 1.9 min.", "r²SCAN single point with band energies (8 atoms, 54 k-points, bands at 3 k-points): 6 s on 4 vCPUs (Intel Xeon Platinum 8488C).", "r²SCAN+SOC single point with band energies (8 atoms, 54 k-points, with a search for the band edges over many further k-points): 5 s on 16 vCPUs (AMD EPYC).", "Together these used 9.5 vCPU-minutes."]}}